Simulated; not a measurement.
{"formula": "Cu2BeSiSe4", "space_group": "I-42m", "property": "point defect", "of": {"defect": "Be on Si's site"}, "method": {"name": "HSE06 supercell at one k-point, with the atoms held where r²SCAN left them after a search in PBEsol, and corrected for its size", "program": "VASP 6.6.1, with our DFT code for the band gap and the permittivities, and pydefect 0.10.1 for the correction"}, "notes": ["Charges from 0 to −2 were calculated, in a supercell of 48 atoms whose images lie 10.1 Å apart. There, at one mean-value k-point, away from Γ, VASP relaxed nine defect structures with PBEsol, and then, with r²SCAN, the best at each charge that the defect held. A relaxation stops, often at its first step in the second functional, once it is predicted to gain under 4 meV more in the first or 8 meV in the second, and that gain is counted. One that runs out of steps may have up to 50 meV left. The size correction (after Kumagai and Oba) uses a static permittivity of 9.5 to 10.0 by axis.", "This Be has no valence electron left to give once the defect's charge is −2, so at 0 the further holes are on the host's atoms. Only the nearest neighbours are listed, so longer bonds may be left out.", "The remaining notes are on the crystal's structure and ground state.", "Another structure of this formula, one from our own calculations in space group I-4, lies 34 meV per atom below the crystal.", "r²SCAN puts Cu's and Ag's filled d levels too high, so such a compound's gap is typically 0.6 to 1.1 eV too narrow, and can close."], "caution": "Some of these results are doubtful; see the notes after them.", "structure": {"cell": {"a": 5.312, "c": 11.176}, "sites": [["Cu", "4d", 0, 0.5, 0.25], ["Be", "2a", 0, 0, 0], ["Si", "2b", 0, 0, 0.5], ["Se", "8i", 0.247, 0.247, 0.1187]], "relaxed_in": "r²SCAN", "starting_structure": "a calculated one, made by putting other elements into a structure from the Materials Project or the Crystallography Open Database and relaxing it with the learned potential PET-OMat"}, "values": {"host_band_gap_eV": 1.7, "stable_charges": [0, -1, -2], "further_charges_may_be_stable": true, "transition_levels": [{"charges": "0/-1", "above_valence_band_eV": null, "below_conduction_band_eV": null}, {"charges": "-1/-2", "above_valence_band_eV": null, "below_conduction_band_eV": null}]}, "ground_state": {"method": "r²SCAN", "program": "our DFT code", "energy_above_hull_meV_per_atom": 37, "magnetic_order": "none"}, "notes_on_the_results": {"notes": ["VASP then ran HSE06 on three of the defect's structures and on the perfect cell, with the atoms held. Those are the states that were stable in r²SCAN or might become so, and the hybrid hasn't tested any other charge. The valence-band top is the perfect cell's highest level, moved by r²SCAN's step from its k-point to the true top, and the gap of 1.7 eV is HSE06's by our DFT code.", "A carrier is widely spread in the hybrid. In so small a cell its exchange with itself and the size correction then make its level too deep, so that isn't settled. In our tests such acceptors came out 0.15 to 0.35 eV deeper than measured.", "As the Fermi level rises through the gap, the defect's charge goes from 0 to −1, then −2. (0/−1) isn't settled, and came out 0.28 eV above the valence-band top and 1.42 eV below the conduction-band bottom. (−1/−2) isn't settled, and came out 0.68 eV above the valence-band top and 1.02 eV below the conduction-band bottom. No positive state was found to be stable in the gap.", "Counting from the valence-band top, the study from r²SCAN's energies, in the same gap, has (0/−1) at 0.12 eV; (−1/−2) at 0.50 eV.", "At a charge of −2, it has 4 Se at 2.26 Å, where Si had 4 Se at 2.32 Å. At a charge of −1, with one unpaired electron, it has 4 Se at 2.26 Å, where Si had 4 Se at 2.32 Å. At a charge of 0, it has 4 Se at 2.26 Å, where Si had 4 Se at 2.32 Å.", "At a charge of 0 and −1 a carrier has a wide orbital, which in so small a cell gains up to 0.14 eV too much by exchange with itself, so it may be bound that much less.", "No run was made at a positive charge, since the search stops where PBEsol shows no level of the defect's own for more holes, so such a state isn't ruled out."], "on_the_method": {"known_error": "This sort of defect wasn't checked systematically, but donors' levels deeper than 0.1 eV were 0.3 eV from measured ones on average, and anion vacancies' 0.5 eV."}}, "run_times": {"this_property": ["Our DFT code, r²SCAN single point (8 atoms, 75 k-points): 9 s on 4 vCPUs (AMD EPYC).", "Our DFT code, HSE06 single point with band energies (8 atoms, 5×5×5 k-mesh, bands at 5 k-points): 1.8 min on 16 vCPUs (AMD EPYC).", "Our DFT code, r²SCAN single point with band energies (8 atoms, 147 k-points, bands at 4 k-points): 9 s on 4 vCPUs (AMD EPYC).", "Our DFT code, r²SCAN DFPT Γ-point phonons, permittivity and Born charges with their ground state (8 atoms, 147 k-points, 9×9×9 k-mesh for the density and further k-points of its own for the field's response): 55 s on 16 vCPUs (AMD EPYC).", "pydefect, finite-size charge corrections, 9 runs: 2 s each on 4 vCPUs, summing to 18 s.", "Its runs, timed or not, include those on the perfect crystal, and the semilocal search for the defect's structures."]}}